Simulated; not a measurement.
{"material": "amorphous Hf₃₂La₃₀Si₂₂Al₁₆ oxide", "nominal_atomic_percent": {"Al": 5.78, "Hf": 11.55, "La": 10.83, "O": 63.9, "Si": 7.94}, "how_its_cells_were_made": "The learned potential PET-MAD-S 1.6 cooled 6 melts of about 100 atoms (starting temperature 4000 to 4500 K) at 88 to 99 K/ps, with its pressure corrected to DFT's, to 45% of their starting temperature, and then to 300 K in a few ps. VASP, in r²SCAN+rVV10 without spin, then relaxed each glass's atoms and volume at 0 K. Springs kept the hot anions from pairing. So fast a quench leaves more disorder than a real glass has, and the composition may really crystallise or unmix.", "cell": "Number 6 of 6. One cell's values scatter about the glass's.", "atoms_in_the_cell": {"Al": 7, "Hf": 11, "La": 11, "O": 65, "Si": 8}, "structure": {"method": "A learned potential's quench, last relaxed in r²SCAN+rVV10 by our DFT code.", "cubic_cell_side_angstrom": 11.127, "positions_angstrom": {"Al": [[8.45, 7.33, 6.13], [3.66, 4.73, 4.92], [5.16, 2.92, 7.62], [0.62, 2.17, 2.1], [5.96, 5.86, 2.83], [1.21, 4.25, 3.56], [2.56, 10.23, 4.46]], "Hf": [[8.19, 6.2, 0.63], [1.24, 10.25, 9.31], [2.94, 7.48, 10.13], [7.37, 5.02, 7.83], [5.19, 5.14, 10.49], [9.7, 3.39, 10.48], [7.74, 8.3, 3.24], [3.3, 5.08, 7.79], [10.65, 4.42, 7.43], [7.23, 0.49, 3.74], [10.67, 1.11, 5.02]], "La": [[4.26, 2.79, 2.45], [4.57, 0.29, 9.41], [5.05, 8.01, 5.59], [2.08, 3.22, 10.61], [2.22, 2.15, 6.71], [0.72, 8.57, 1.46], [8.41, 10.9, 10.7], [8.63, 3.53, 3.11], [6.88, 8.31, 9.0], [8.13, 1.66, 7.47], [5.13, 8.9, 1.22]], "O": [[7.26, 8.4, 5.19], [8.93, 3.91, 8.5], [9.98, 9.97, 1.09], [4.9, 4.77, 3.64], [8.77, 1.6, 4.6], [0.77, 6.93, 6.03], [6.49, 9.98, 2.88], [2.23, 1.48, 1.71], [1.45, 0.26, 5.18], [1.53, 4.48, 7.03], [10.08, 5.62, 10.71], [0.06, 2.76, 3.71], [7.73, 5.8, 2.99], [5.63, 7.52, 3.28], [4.08, 0.01, 0.76], [9.24, 8.45, 7.26], [9.04, 5.6, 6.6], [2.38, 6.97, 8.12], [9.0, 10.05, 3.56], [2.88, 7.85, 0.93], [1.48, 10.54, 0.27], [4.41, 3.5, 0.27], [3.07, 9.37, 9.5], [2.62, 3.34, 4.32], [4.94, 7.27, 10.19], [6.1, 1.87, 8.77], [4.22, 10.52, 4.99], [2.6, 8.46, 4.82], [3.14, 5.39, 9.96], [2.22, 5.76, 4.13], [6.39, 2.13, 3.11], [6.58, 0.38, 5.67], [10.91, 2.37, 0.57], [9.91, 11.04, 6.55], [10.93, 6.56, 8.34], [10.68, 5.14, 3.66], [0.23, 3.72, 9.24], [11.01, 0.5, 2.88], [3.44, 3.06, 8.6], [10.33, 10.27, 9.11], [8.0, 10.45, 8.29], [0.67, 7.79, 10.35], [7.23, 5.71, 9.89], [6.76, 3.45, 6.76], [8.86, 1.74, 9.81], [10.72, 2.62, 6.44], [2.48, 10.15, 2.68], [5.25, 9.83, 7.33], [7.36, 7.99, 1.19], [9.29, 7.34, 4.52], [8.53, 4.12, 0.9], [5.34, 4.74, 8.45], [4.42, 1.19, 6.94], [0.53, 7.57, 3.59], [4.1, 3.71, 6.34], [0.93, 9.07, 7.65], [8.52, 0.88, 1.94], [2.0, 0.81, 8.83], [6.87, 6.87, 7.12], [6.19, 10.01, 10.44], [1.56, 3.86, 1.87], [6.03, 5.64, 1.1], [3.85, 6.12, 6.08], [9.76, 7.12, 1.98], [9.04, 7.79, 10.13]], "Si": [[9.48, 9.98, 7.71], [10.26, 6.66, 3.45], [9.67, 10.92, 2.35], [10.42, 6.98, 9.88], [1.66, 7.16, 4.71], [2.59, 11.08, 1.33], [5.14, 11.05, 6.25], [0.96, 7.49, 7.53]]}}, "density": {"method": "The volume that VASP's r²SCAN+rVV10 gave after the learned potential's quench.", "known_error": "It was 4% from the measured density (root mean square) in 45 oxide glasses and dense films.", "g_per_cm3": 5.96}, "thermal_conductivity": {"method": "Calculated by the harmonic theory of Allen and Feldman, in r²SCAN+rVV10 without spin, by our plane-wave PAW DFT code. That relaxed the cell's atoms again at its volume, to 0.003 eV/Å, and found its force constants by perturbation theory, at 500 eV and Γ. They were interpolated to 4×4×4 wavevectors, with the long-ranged forces of the Born charges. A mode's diffusivity sums its couplings to the others by the heat flux, and we gave that sum's delta function a Gaussian's standard deviation of 1.2 meV, which is four spacings of the lower half of the modes. The modes have Bose–Einstein statistics, and the structure is frozen at every temperature. Anharmonicity, the long free paths of sound waves, any electrons' heat and a film's interfaces are left out.", "known_error": "It usually reads low, and it failed its check on films. For about 55 bulk oxide glasses at room temperature, it gave a median 0.8 of the measured value, and 0.65 to 1.1 for eight in ten. About a quarter of those were measured as diffusivities, which we multiplied by our own heat capacities. For 19 oxide and nitride films the median was 0.8 too, but that range was 0.5 to 1.6, and it predicted the changes between one laboratory's films no better than assuming none. In–Zn and In–Ga–Zn oxides read 0.45 to 0.75, and no oxide of Hf or Zr could be checked. Other temperatures are nearly unchecked, and the cold values can be much lower still, as Si₃N₄'s was at 100 K.", "at_300_k_w_per_m_k": 0.705, "along_x_y_and_z_at_300_k_w_per_m_k": [0.759, 0.699, 0.657], "by_temperature_w_per_m_k": {"100 K": 0.34, "150 K": 0.477, "200 K": 0.579, "250 K": 0.652, "300 K": 0.705, "400 K": 0.771, "500 K": 0.809, "600 K": 0.832}}, "dielectric_response": {"method": "Perturbation theory in r²SCAN+rVV10 by our DFT code, on a shifted 2×2×2 mesh, with the ions' part from the harmonic modes at Γ. One soft mode can dominate that part in a cell.", "known_error": "These weren't themselves checked against measurements. In 356 oxide cells both constants were a median 2% above those of a method in VASP, whose static constant erred by about 25% against measured oxides. That one was 1.6 to 1.8 times too high for five of nine films with much La or Zr, and only 0.4 to 0.6 of the four highest measured constants, those of Nb₂O₅, SrTa₂O₆, LaLuO₃ and a bismuth borate.", "electronic_dielectric_constant": 3.55, "static_dielectric_constant": 13.7, "mean_born_charges_e": {"Al": 2.89, "Hf": 4.67, "La": 4.08, "O": -2.2, "Si": 3.3}}, "run_times": ["r²SCAN+rVV10 relaxation, perturbation theory with a field and Allen–Feldman sums in our DFT code (102 atoms): 687 s on 16 vCPUs (AMD EPYC)."]}